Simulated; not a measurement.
{"formula": "ErCu3O2(SeO3)2Cl", "space_group": "Pmmn", "property": "magnetic ground state among collinear orders", "method": {"name": "r²SCAN+U (U = 3 eV on Cu)", "program": "our DFT code", "known_error": "It can choose the wrong order, or give one to a crystal that really has none, and on three antiferromagnets of divalent Cu in our tests, r²SCAN with a U made the strongest coupling 1.3 to 1.9 times the measured one. Its competing phases and elements may have used any of our builds. Put on one zero, their energies agreed within 0.13 meV per atom in nine of ten, but about one magnetic run in fifty ended in another state."}, "notes": ["The moments are spins alone, and a site's is that within a sphere whose radius is about 0.4 of its atom's shortest bond.", "A label such as Cu1 counts that element's sites, in the structure's order.", "Er is calculated as trivalent, with its 4f electrons held in the core, so their moment and levels are left out. Its PAW file is pslibrary's, regenerated with an added f projector that was set by agreement with VASP.", "In our tests on ten oxides and oxychlorides of divalent Cu, the gap in r²SCAN with a U missed measured ones by 0.4 eV on average, and was from 1.0 too narrow to 0.4 too wide."], "caution": "Some of these results are doubtful; see the notes after them.", "structure": {"origin_choice": 2, "cell": {"a": 6.271, "b": 9.409, "c": 6.969}, "sites": [["Er", "2a", 0.25, 0.25, 0.2634], ["Cu", "2a", 0.25, 0.25, 0.7943], ["Cu", "4c", 0, 0, 0], ["Se", "4e", 0.25, 0.5615, 0.589], ["Cl", "2b", 0.25, 0.75, 0.1417], ["O", "4e", 0.25, 0.1122, 0.9973], ["O", "4e", 0.25, 0.1194, 0.5732], ["O", "8g", 0.0377, 0.5894, 0.7378]], "relaxed_in": "r²SCAN+U (U = 3 eV on Cu)", "starting_structure": "a measured one from the Crystallography Open Database"}, "values": {"magnetic_order_without_4f_moments": "ferromagnetic", "kind_of_order_is_decided_in_this_method": false, "net_moment_without_4f_moments_μB_per_formula_unit": 3.0, "magnetisation_without_4f_moments_T": 0.17, "site_moments_without_4f_moments_μB": {"Cu1": 0.69, "Cu2": 0.7, "O1": 0.22, "O2": 0.05, "O3": 0.05}, "list_of_orders": [{"order": "spins opposed in none of the Cu2–Cu2 pairs at 3.14 Å, none of the Cu1–Cu2 pairs at 3.17 Å, all at 6.22 Å and none of the Cu1–Cu1 pairs at 6.34 Å", "energy_meV_per_magnetic_atom": -0.4}, {"order": "parallel spins", "energy_meV_per_magnetic_atom": 0}, {"order": "spins opposed in none of the Cu2–Cu2 pairs at 3.14 Å, half of the Cu1–Cu2 pairs at 3.17 Å, half at 6.22 Å and none of the Cu1–Cu1 pairs at 6.34 Å", "energy_meV_per_magnetic_atom": 3.7}, {"order": "spins opposed in all of the Cu2–Cu2 pairs at 3.14 Å, half of the Cu1–Cu2 pairs at 3.17 Å, half at 6.22 Å and none of the Cu1–Cu1 pairs at 6.34 Å", "energy_meV_per_magnetic_atom": 10.5}]}, "ground_state": {"method": "r²SCAN+U", "program": "our DFT code", "energy_above_hull_meV_per_atom": 0}, "notes_on_the_results": {"notes": ["By their coarse meshes of k-points, the list's energies can be several meV off.", "The magnetic order is undecided, since the lowest states are too close to rank with confidence. One of them has opposed spins and no net moment, and the values are for another.", "No state is clearly lower than this one, of those found from 18 collinear starts. The list's distances and energies, per Cu, are from rougher runs with fewer k-points, on the structure relaxed from parallel spins. With the full k-points, and relaxed only where that promised a gain, the best other state lies 0.4 meV per Cu lower. That is so slight that parallel spins are shown by convention. The gap depends on the order: in r²SCAN+U and on the same k-points, another state, with opposed spins and no net moment, has a gap that is 0.09 eV wider. The list leaves out further states, from +3.8 up.", "The electrons with a U may settle in several states, and this is the lowest that a search found in this cell."]}}